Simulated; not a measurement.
{"formula": "LiCoPO4", "space_group": "Pnma", "property": "electric field gradients and quadrupole couplings", "method": {"name": "r²SCAN+U (U = 2.3 eV on Co)", "program": "dft", "known_error": "In our tests on 74 crystals, none a known magnet or with a U, 83 quadrupole couplings lay typically 10% from the measured ones, but small ones can be far off, and in four salts with nearly degenerate d orbitals Fe's Mössbauer splittings were mostly 1.6 to 3 times too large."}, "notes": ["The gradients are for atoms at rest. Vzz is the tensor's principal value of largest size. A coupling is the size of eQVzz/h, for the isotope's tabulated quadrupole moment Q (Stone, IAEA, INDC(NDS)-0833, 2021). A site's number counts its element's sites in the structure's order.", "The gradients are those of the magnetic state, whose order, uneven filling of the orbitals or slight distortion can give a site a gradient or an asymmetry that the structure's symmetry forbids. Where it makes a site's atoms differ, the largest is given. An NQR line leaves out the hyperfine field of that order, which would split it.", "The remaining notes are on the crystal's structure and ground state.", "In our tests on oxides, the gap in r²SCAN with a U missed measured ones by 0.5 eV on average, and was about as often too wide as too narrow.", "r²SCAN+U can choose the wrong magnetic order, or give one to a crystal that really has none."], "caution": "The crystal's structure or ground state is in some doubt; see the notes after the results.", "values": {"sites": {"Li": {"Vzz_1e21_V_per_m2": -0.082, "asymmetry": 0.36, "isotope": "7Li", "quadrupole_coupling_size_MHz": 0.079, "highest_NQR_line_MHz": 0.04}, "Co": {"Vzz_1e21_V_per_m2": 10.2, "asymmetry": 0.47, "Vzz_axis": "at 60° to its shortest bond (to O)", "isotope": "59Co", "quadrupole_coupling_size_MHz": 104, "highest_NQR_line_MHz": 21.8}, "P": {"Vzz_1e21_V_per_m2": -1.65, "asymmetry": 0.39}, "O1": {"Vzz_1e21_V_per_m2": 8.69, "asymmetry": 0.41, "isotope": "17O", "quadrupole_coupling_size_MHz": 5.38, "highest_NQR_line_MHz": 1.56}, "O2": {"Vzz_1e21_V_per_m2": 8.55, "asymmetry": 0.37, "isotope": "17O", "quadrupole_coupling_size_MHz": 5.29, "highest_NQR_line_MHz": 1.55}, "O3": {"Vzz_1e21_V_per_m2": 8.17, "asymmetry": 0.52, "isotope": "17O", "quadrupole_coupling_size_MHz": 5.06, "highest_NQR_line_MHz": 1.45}}}, "structure": {"cell": {"a": 10.178, "b": 5.926, "c": 4.704}, "sites": [["Li", "4a", 0, 0, 0], ["Co", "4c", 0.2189, 0.25, 0.4796], ["P", "4c", 0.4049, 0.25, 0.916], ["O", "4c", 0.0454, 0.25, 0.7073], ["O", "4c", 0.402, 0.25, 0.2393], ["O", "8d", 0.1662, 0.5441, 0.2781]], "relaxed_in": "r²SCAN+U (U = 2.3 eV on Co)", "starting_structure": "a measured one from the Crystallography Open Database"}, "ground_state": {"method": "r²SCAN+U", "program": "dft", "energy_above_hull_meV_per_atom": 0, "magnetic_order": "antiferromagnetic"}, "notes_on_the_results": {"notes": ["By Löwdin's projections, Co's d orbitals hold 7.21 electrons, and dxy + dx²−y² − (dxz + dyz)/2 − dz² is +0.31, with z along the axis of Vzz. These counts move charge from anions to cations, so they compare only between sites with like neighbours, and to about 0.03 electron. A positive imbalance makes Vzz more positive, but uneven p orbitals, which aren't counted, often outweigh it.", "The remaining notes are on the crystal's structure and ground state.", "The electrons with a U may settle in several states, and this is the lowest that a search found in this cell."]}, "run_times": {"this_property": ["r²SCAN+U single point with electric field gradients (28 atoms, 144 k-points, spin-polarised): 75 s on 16 vCPUs (AMD EPYC).", "r²SCAN+U single point (28 atoms, 144 k-points, spin-polarised): 87 s on 16 vCPUs (AMD EPYC).", "Together these used 43 vCPU-minutes."]}}